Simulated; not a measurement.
{"formula": "C14H28Co3N6O20P4", "space_group": "P-1", "property": "electric field gradients and quadrupole couplings", "method": {"name": "r²SCAN+rVV10", "program": "dft", "known_error": "In our tests on 74 crystals, none a known magnet or with a U, 83 quadrupole couplings lay typically 10% from the measured ones, but small ones can be far off, and in four salts with nearly degenerate d orbitals Fe's Mössbauer splittings were mostly 1.6 to 3 times too large."}, "notes": ["The gradients are for atoms at rest. Vzz is the tensor's principal value of largest size. A coupling is the size of eQVzz/h, for the isotope's tabulated quadrupole moment Q (Stone, IAEA, INDC(NDS)-0833, 2021). A site's number counts its element's sites in the structure's order.", "The gradients are those of the magnetic state, whose order, uneven filling of the orbitals or slight distortion can give a site a gradient or an asymmetry that the structure's symmetry forbids. Where it makes a site's atoms differ, the largest is given. An NQR line leaves out the hyperfine field of that order, which would split it.", "Our tests had no ²H, and no ¹⁴N in a molecule. Where water or a CH₃, NH₃ or NH₄ group turns, a measured coupling is an average, and can be far smaller.", "The remaining notes are on the crystal's structure and ground state.", "Without a U, the gap in r²SCAN+rVV10 of a compound with moments on an open d shell can be several times too narrow.", "r²SCAN+rVV10 can choose the wrong magnetic order, or give one to a crystal that really has none."], "caution": "Some of these results are doubtful; see the notes after them.", "values": {"sites": {"N1": {"Vzz_1e21_V_per_m2": 3.15, "asymmetry": 0.36, "isotope": "14N", "quadrupole_coupling_size_MHz": 1.56, "highest_NQR_line_MHz": 1.31}, "N2": {"Vzz_1e21_V_per_m2": -4.26, "asymmetry": 0.04, "isotope": "14N", "quadrupole_coupling_size_MHz": 2.1, "highest_NQR_line_MHz": 1.6}, "N3": {"Vzz_1e21_V_per_m2": 2.62, "asymmetry": 0.41, "isotope": "14N", "quadrupole_coupling_size_MHz": 1.3, "highest_NQR_line_MHz": 1.11}, "H1": {"Vzz_1e21_V_per_m2": 2.7, "asymmetry": 0.08, "isotope": "2H", "quadrupole_coupling_size_MHz": 0.186, "highest_NQR_line_MHz": 0.143}, "H2": {"Vzz_1e21_V_per_m2": 2.59, "asymmetry": 0.09, "isotope": "2H", "quadrupole_coupling_size_MHz": 0.179, "highest_NQR_line_MHz": 0.139}, "H3": {"Vzz_1e21_V_per_m2": 2.17, "asymmetry": 0.16, "isotope": "2H", "quadrupole_coupling_size_MHz": 0.15, "highest_NQR_line_MHz": 0.119}, "H4": {"Vzz_1e21_V_per_m2": 2.71, "asymmetry": 0.06, "isotope": "2H", "quadrupole_coupling_size_MHz": 0.187, "highest_NQR_line_MHz": 0.144}, "H5": {"Vzz_1e21_V_per_m2": 2.64, "asymmetry": 0.07, "isotope": "2H", "quadrupole_coupling_size_MHz": 0.182, "highest_NQR_line_MHz": 0.14}, "H6": {"Vzz_1e21_V_per_m2": 2.66, "asymmetry": 0.03, "isotope": "2H", "quadrupole_coupling_size_MHz": 0.184, "highest_NQR_line_MHz": 0.139}, "H7": {"Vzz_1e21_V_per_m2": 2.97, "asymmetry": 0.14, "isotope": "2H", "quadrupole_coupling_size_MHz": 0.205, "highest_NQR_line_MHz": 0.161}, "H8": {"Vzz_1e21_V_per_m2": 2.93, "asymmetry": 0.09, "isotope": "2H", "quadrupole_coupling_size_MHz": 0.203, "highest_NQR_line_MHz": 0.157}, "H9": {"Vzz_1e21_V_per_m2": 2.05, "asymmetry": 0.03, "isotope": "2H", "quadrupole_coupling_size_MHz": 0.142, "highest_NQR_line_MHz": 0.107}, "H10": {"Vzz_1e21_V_per_m2": 2.75, "asymmetry": 0.1, "isotope": "2H", "quadrupole_coupling_size_MHz": 0.19, "highest_NQR_line_MHz": 0.147}, "H11": {"Vzz_1e21_V_per_m2": 3.35, "asymmetry": 0.09, "isotope": "2H", "quadrupole_coupling_size_MHz": 0.232, "highest_NQR_line_MHz": 0.179}, "H12": {"Vzz_1e21_V_per_m2": 2.78, "asymmetry": 0.13, "isotope": "2H", "quadrupole_coupling_size_MHz": 0.192, "highest_NQR_line_MHz": 0.15}, "H13": {"Vzz_1e21_V_per_m2": 2.8, "asymmetry": 0.04, "isotope": "2H", "quadrupole_coupling_size_MHz": 0.193, "highest_NQR_line_MHz": 0.147}, "H14": {"Vzz_1e21_V_per_m2": 2.97, "asymmetry": 0.12, "isotope": "2H", "quadrupole_coupling_size_MHz": 0.205, "highest_NQR_line_MHz": 0.16}, "Co1": {"Vzz_1e21_V_per_m2": -10.1, "asymmetry": 0.42, "Vzz_axis": "at 78° to its shortest bond (to O)", "isotope": "59Co", "quadrupole_coupling_size_MHz": 103, "highest_NQR_line_MHz": 21.6}, "Co2": {"Vzz_1e21_V_per_m2": 9.57, "asymmetry": 0.69, "Vzz_axis": "at 48° to its shortest bond (to O)", "isotope": "59Co", "quadrupole_coupling_size_MHz": 97.2, "highest_NQR_line_MHz": 19.8}, "C1": {"Vzz_1e21_V_per_m2": 3.71, "asymmetry": 0.39}, "C2": {"Vzz_1e21_V_per_m2": 4.06, "asymmetry": 0.4}, "C3": {"Vzz_1e21_V_per_m2": 3.49, "asymmetry": 0.35}, "C4": {"Vzz_1e21_V_per_m2": -2.13, "asymmetry": 0.05}, "C5": {"Vzz_1e21_V_per_m2": -2.75, "asymmetry": 0.21}, "C6": {"Vzz_1e21_V_per_m2": -2.91, "asymmetry": 0.37}, "C7": {"Vzz_1e21_V_per_m2": 3.59, "asymmetry": 0.28}, "P1": {"Vzz_1e21_V_per_m2": -1.17, "asymmetry": 0.44}, "P2": {"Vzz_1e21_V_per_m2": 1.72, "asymmetry": 0.86}, "O1": {"Vzz_1e21_V_per_m2": 6.73, "asymmetry": 0.67, "isotope": "17O", "quadrupole_coupling_size_MHz": 4.17, "highest_NQR_line_MHz": 1.16}, "O2": {"Vzz_1e21_V_per_m2": 15.7, "asymmetry": 0.87, "isotope": "17O", "quadrupole_coupling_size_MHz": 9.71, "highest_NQR_line_MHz": 2.62}, "O3": {"Vzz_1e21_V_per_m2": 7.39, "asymmetry": 0.38, "isotope": "17O", "quadrupole_coupling_size_MHz": 4.57, "highest_NQR_line_MHz": 1.34}, "O4": {"Vzz_1e21_V_per_m2": 8.45, "asymmetry": 0.41, "isotope": "17O", "quadrupole_coupling_size_MHz": 5.23, "highest_NQR_line_MHz": 1.52}, "O5": {"Vzz_1e21_V_per_m2": 7.88, "asymmetry": 0.67, "isotope": "17O", "quadrupole_coupling_size_MHz": 4.87, "highest_NQR_line_MHz": 1.36}, "O6": {"Vzz_1e21_V_per_m2": 7.75, "asymmetry": 0.13, "isotope": "17O", "quadrupole_coupling_size_MHz": 4.8, "highest_NQR_line_MHz": 1.43}, "O7": {"Vzz_1e21_V_per_m2": -10.9, "asymmetry": 0.89, "isotope": "17O", "quadrupole_coupling_size_MHz": 6.77, "highest_NQR_line_MHz": 1.82}, "O8": {"Vzz_1e21_V_per_m2": -11.1, "asymmetry": 0.64, "isotope": "17O", "quadrupole_coupling_size_MHz": 6.9, "highest_NQR_line_MHz": 1.94}, "O9": {"Vzz_1e21_V_per_m2": 8.56, "asymmetry": 0.45, "isotope": "17O", "quadrupole_coupling_size_MHz": 5.3, "highest_NQR_line_MHz": 1.53}, "O10": {"Vzz_1e21_V_per_m2": -11.3, "asymmetry": 0.58, "isotope": "17O", "quadrupole_coupling_size_MHz": 6.98, "highest_NQR_line_MHz": 1.98}}}, "structure": {"cell": {"a": 6.417, "b": 8.969, "c": 12.426, "alpha": 75.86, "beta": 80.57, "gamma": 79.67}, "sites": [["N", "2i", -0.0218, 0.33, 0.3566], ["N", "2i", 0.0443, 0.4249, 0.6531], ["N", "2i", 0.2549, 0.5853, 0.9447], ["H", "2i", 0.0303, 0.5075, 0.8738], ["H", "2i", 0.1218, 0.214, 0.6109], ["H", "2i", 0.0425, 0.2147, 0.354], ["H", "2i", 0.1659, 0.3638, 0.9727], ["H", "2i", 0.1543, 0.7144, 0.3804], ["H", "2i", 0.1946, 0.6994, 0.9114], ["H", "2i", 0.2478, 0.1745, 0.8246], ["H", "2i", 0.2614, 0.4292, 0.3478], ["H", "2i", 0.2984, 0.5851, 0.023], ["H", "2i", 0.3539, 0.6819, 0.6404], ["H", "2i", 0.274, 0.1797, 0.1153], ["H", "2i", 0.383, 0.3624, 0.6518], ["H", "2i", 0.3896, 0.5473, 0.8951], ["H", "2i", 0.4808, 0.8441, 0.9233], ["Co", "1a", 0, 0, 0], ["Co", "2i", 0.4368, 0.0233, 0.2883], ["C", "2i", 0.0107, 0.7276, 0.3403], ["C", "2i", 0.0462, 0.8259, 0.2202], ["C", "2i", 0.0899, 0.4842, 0.9546], ["C", "2i", 0.091, 0.4428, 0.3503], ["C", "2i", 0.2341, 0.6095, 0.6447], ["C", "2i", 0.2493, 0.4545, 0.6501], ["C", "2i", 0.476, 0.0893, 0.4923], ["P", "2i", 0.0244, 0.9708, 0.767], ["P", "2i", 0.3198, 0.7848, 0.145], ["O", "2i", 0.0226, 0.1294, 0.114], ["O", "2i", 0.0941, 0.193, 0.854], ["O", "2i", 0.1132, 0.0513, 0.3151], ["O", "2i", 0.258, 0.9482, 0.7243], ["O", "2i", 0.2924, 0.8849, 0.0265], ["O", "2i", 0.3719, 0.6129, 0.1442], ["O", "2i", 0.4108, 0.1935, 0.1344], ["O", "2i", 0.3981, 0.1654, 0.4053], ["O", "2i", 0.4717, 0.8409, 0.2041], ["O", "2i", 0.5175, 0.1461, 0.5678]], "relaxed_in": "r²SCAN+rVV10", "starting_structure": "a measured one from the Crystallography Open Database"}, "ground_state": {"method": "r²SCAN+rVV10", "program": "dft", "energy_above_hull_meV_per_atom": 176, "magnetic_order": "antiferromagnetic"}, "notes_on_the_results": {"notes": ["By Löwdin's projections, Co1's d orbitals hold 7.29 electrons, and dxy + dx²−y² − (dxz + dyz)/2 − dz² is −0.58, with z along the axis of Vzz; Co2's d orbitals hold 7.26 electrons, and dxy + dx²−y² − (dxz + dyz)/2 − dz² is +0.35, with z along the axis of Vzz. These counts move charge from anions to cations, so they compare only between sites with like neighbours, and to about 0.03 electron. A positive imbalance makes Vzz more positive, but uneven p orbitals, which aren't counted, often outweigh it.", "Where the asymmetry is near 1, Vzz's sign and axis say little."]}, "run_times": {"this_property": ["r²SCAN+rVV10 single point with electric field gradients (150 atoms, 36 k-points, spin-polarised): 15 min on 16 vCPUs (AMD EPYC).", "r²SCAN+rVV10 single point (150 atoms, 36 k-points, spin-polarised): 19 min on 16 vCPUs (AMD EPYC).", "Together these used 9.0 vCPU-hours."]}}